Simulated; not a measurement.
{"formula": "Mg3PdPt2Ga3", "space_group": "P-62m", "property": "optical response and colour of a metal", "method": {"name": "r²SCAN", "program": "dft", "known_error": "In our tests on 21 metals, its reflectance near 633 nm missed the measured one by 4 percentage points in the median, but by 19 to 28 in copper, TiN and AuAl₂, and in an earlier test by 38 in VN."}, "notes": ["The spectrum is that of independent particles, without local fields or spin–orbit coupling. The free electrons' damping isn't calculated, but taken as 0.1 eV. The transitions between bands are smeared by 0.1 eV, and their lifetimes, which would smooth peaks and dips, are left out.", "A reflectance is a flat surface's at normal incidence, and the colour is that of its mirror reflection in daylight. They and ε are means over polarisations. The film is free-standing and has that mean ε, and the sunlight is AM1.5G. The sphere is far smaller than the wavelength, and a value for a range is a mean over photon energy.", "The lowest plasmon is taken as the first energy at which ε₁ rises through zero with an ε₂ under 2, or under 5 if that zero is sharp. The strongest peak of energy loss can lie far higher. Over 8 eV ε₁ often grazes zero, so the plasmon can be many eV wide, and another zero could have counted. Its energy hasn't been tested against measurement."], "caution": "The crystal's structure or ground state is in some doubt; see the notes after the results.", "structure": {"cell": {"a": 7.222, "c": 3.255}, "sites": [["Mg", "3f", 0.386, 0, 0], ["Pd", "1a", 0, 0, 0], ["Pt", "2d", "1/3", "2/3", 0.5], ["Ga", "3g", 0.7172, 0, 0.5]], "relaxed_in": "r²SCAN", "starting_structure": "a calculated one from the Open Quantum Materials Database"}, "values": {"unscreened_plasma_energy_of_free_electrons_eV": 5.51, "least_unscreened_plasma_energy_over_polarisations_eV": 5.12, "polarisation_of_plasmon_and_onset": "across c", "lowest_plasmon_eV": 14.73, "interband_onset_eV": null, "reflectance_percent": {"450 nm": 67, "550 nm": 74, "633 nm": 75, "650 nm": 75}, "permittivity_at_633_nm": {"ε1": -17, "ε2": 20}, "interband_ε2": {"0.5 eV": 74, "0.75 eV": 46, "1 eV": 46, "1.25 eV": 43, "1.5 eV": 32, "2 eV": 19, "3 eV": 4.7, "5 eV": 6.4}, "plasmonic_quality_−ε1/ε2_at_633_nm": 0.83, "colour_CIELAB": {"L*": 89, "a*": -2, "b*": 6, "C*": 6}, "sunlight_absorbed_by_an_opaque_piece_percent": 27, "daylight_through_a_10_nm_film_percent": 25, "width_of_hyperbolic_range_eV": 0.0, "absorption_of_a_small_sphere_in_water_um2_per_um3": {"400 to 700 nm": 23, "700 to 1350 nm": 3.0}, "mean_interband_ε2_from_800_to_2500_nm": 46}, "ground_state": {"method": "r²SCAN", "program": "dft", "energy_above_hull_meV_per_atom": 34, "magnetic_order": "none"}, "notes_on_the_results": {"notes": ["The free electrons' plasma energy is 5.51 eV (5.7 across c and 5.1 along c). The plasmon is given for light polarised across c, where the crystal conducts best. That polarisation's ε₁ first rises through zero at 3.13 eV, but with an ε₂ of 5.0 that is too damped to count as a plasmon. With such a loss a zero counts only if its width is under a fifth of its energy, and this one's width is 0.64 eV. The lowest zero that is sharp, or has little loss, is the plasmon at 14.73 eV.", "Up to 8 eV, the mean ε₂ of the transitions between bands has a local peak of 9.0 at 3.9 eV. For light polarised across c, the ε₂ of the transitions between bands is already over 1 at 0.3 eV, the lowest energy that is looked at, so no onset is given. A clear window, in which it stays under 1 just above the plasmon, is looked for only where the plasmon lies under 5 eV.", "At 633 nm, depending on the polarisation, it reflects 78% across c and 69% along c, a contrast of 9 points.", "Between 0.5 and 5 eV, a small sphere of it in water absorbs with its most prominent peak at 2.99 eV, where its cross-section for each volume is 58 μm² per μm³ and ε is −2.6 + 4.3i for the polarisation that absorbs most. By 5 eV that cross-section has risen further, to 83. The sphere's plasmon needs ε₁ near −3.5 and a small ε₂.", "From 3.13 eV to 3.81 eV, ε₁ is negative for one polarisation and positive for another. But to count as hyperbolic it has to be larger in size than ε₂ in both, and no such range is 0.05 eV wide. Within that stretch it comes nearest at 3.36 eV, where ε is 1.8 + 7.8i across c and −4.6 + 6.4i along c.", "The remaining notes are on the crystal's structure and ground state.", "The crystal's relaxation moved far from the starting structure."]}, "run_times": {"this_property": ["r²SCAN single point with independent-particle optics (9 atoms, 468 k-points, 123 bands, k·p interpolation between the k-points): 84 s on 4 vCPUs (AMD EPYC)."]}}